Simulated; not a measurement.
{"formula": "Sn(NH2)2F2", "space_group": "C2/m", "property": "large polarons", "method": {"name": "r²SCAN+rVV10, by Fröhlich's model and Feynman's solution of it, from the band masses, the Born charges and the vibrations at Γ, with the response to a field in r²SCAN", "program": "dft", "known_error": "In our tests on six simple semiconductors and halides, the electrons' coupling lay within 20% of the value that follows from measurements in five (listed by Devreese, arXiv:cond-mat/0004497) and was half of it in CuCl (whose measured phonon we took from memory), and holes, edges of d or f bands and compounds of Pb, Bi or Po weren't tested."}, "notes": ["Spin–orbit coupling is left out. Where an edge is made of the levels of Sn, other than s levels, it can change that carrier's mass severalfold, and the other values change with the mass.", "Masses are in electron masses, at the polar phonons' energy from each band edge, and α is the Fröhlich coupling. The model leaves out short-range forces, which can trap a carrier whatever its α.", "Here k is in the reciprocal vectors of the cell that is given.", "The remaining notes are on the crystal's structure and ground state.", "The gap in r²SCAN+rVV10 is typically 20 to 30% too narrow, by our tests."], "caution": "Some of these results are doubtful; see the notes after them.", "values": {"electron_frohlich_coupling": 2.22, "electron_polaron_binding_meV": 108, "electron_polaron_mass_m_e": 0.65, "hole_frohlich_coupling": 4.72, "hole_polaron_binding_meV": 251, "hole_polaron_mass_m_e": null, "mean_longitudinal_polar_phonon_meV": 47}, "structure": {"cell": {"a": 10.676, "b": 3.265, "c": 4.974, "beta": 107.35}, "sites": [["Sn", "2a", 0, 0, 0], ["N", "4i", 0.3891, 0, 0.7629], ["H", "4i", 0.294, 0, 0.7696], ["H", "4i", 0.3872, 0, 0.5567], ["F", "4i", 0.1195, 0, 0.7548]], "relaxed_in": "r²SCAN+rVV10", "starting_structure": "a measured one, of the deuterated compound, from the Crystallography Open Database"}, "ground_state": {"method": "r²SCAN+rVV10", "program": "dft", "energy_above_hull_meV_per_atom": 0, "magnetic_order": "none"}, "notes_on_the_results": {"notes": ["ε∞ is 2.76 and ε₀ is 6.12, and 1/ε∞ − 1/ε₀, as a mean over directions, is 0.192. The longitudinal polar modes that screen most lie between 23 and 107 meV. One mean stands for them only roughly.", "Electrons, at Γ: the conductivity mass is 0.41, and α uses ⟨√m⟩² = 0.42. Summed over the polar modes, α is 2.22, and with a mean phonon of 47 meV the length √(ħ/2mω) is 13.9 Å. The polaron is bound by 108 meV, and its mass is 0.65.", "Holes, at the zone-boundary point k = (1, 0, 0): the conductivity mass is 1.0, and α uses ⟨√m⟩² = 2.2. Summed over the polar modes, α is 4.72, and with a mean phonon of 50 meV the length √(ħ/2mω) is 5.9 Å. The polaron is bound by 251 meV, and its mass is 58. With the band's anisotropy, the coupling is taken to add to the polaron's mass as α = 8.87 would in a round band. By direction and band, the masses run from about 0.36 to 22 or more, so one mass stands for them only roughly. The polaron's mass counts as no value, since at so strong a coupling it rises steeply with any error in α, and the carrier may trap itself."]}, "run_times": {"this_property": ["r²SCAN+rVV10 finite-difference Γ-point phonons with their ground state (9 atoms, 120 k-points): 24 s on 16 vCPUs (AMD EPYC).", "r²SCAN DFPT permittivity and Born charges with their ground state (9 atoms, 120 k-points, further k-points of its own for the field's response): 10 s on 16 vCPUs (AMD EPYC).", "r²SCAN+rVV10 single point with band energies, 5 runs (9 atoms, 120 k-points): from 5 s (bands at 1 k-point) to 9 s (bands at 105 k-points) on 4 vCPUs (AMD EPYC), summing to 33 s.", "Together these used 11 vCPU-minutes."]}}